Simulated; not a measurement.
{"formula": "KBrF4", "space_group": "I4/mcm", "property": "Seebeck coefficient against doping and temperature", "of": {"carriers": "electrons"}, "method": {"name": "Boltzmann equation at a constant relaxation time, on HSE06's bands with spin–orbit coupling, as our own script fitted them to its levels and r²SCAN's", "program": "The DFT code and BoltzTraP2 26.3.1", "known_error": "In our only tests with gaps over 1 eV in r²SCAN, on three oxides and TiCoSb, whose gaps reach 2.2 eV, it fell short of all 14 measured coefficients, typically by a third."}, "notes": ["BoltzTraP2 interpolated the bands from 43 k-points that symmetry leaves distinct, and misses further points near the edges by about 1 meV.", "Each mass is that of one parabolic band with as many electrons and the same conductivity or Seebeck coefficient.", "The values without an axis are for grains of all orientations side by side.", "While one sign of carrier conducts, the coefficient depends on how the relaxation time changes with energy, and not on its length. The second set of values has scattering in proportion to the density of states, which in doped crystals missed measurements by more, nearly always falling short, and sometimes had the wrong sign.", "The highest power factor is sought among the dopings of 10¹⁷ to 10²¹ per cm³ that give the coefficient the carriers' own sign, and leave the Fermi level within 0.5 eV of the gap.", "Doping only moves the Fermi level in the static crystal's bands, which is crude at 10²¹ per cm³. Phonon drag and polarons are left out, and whether the crystal can be so doped or so heated isn't calculated.", "The remaining notes are on the crystal's structure and ground state.", "The gap of a halide in r²SCAN is typically 25 to 35% too narrow, by our tests."], "caution": "The crystal's structure or ground state is in some doubt; see the notes after the results.", "structure": {"cell": {"a": 6.17, "c": 11.058}, "sites": [["K", "4a", 0, 0, 0.25], ["Br", "4d", 0, 0.5, 0], ["F", "16l", 0.1551, 0.6551, 0.1226]], "relaxed_in": "r²SCAN", "starting_structure": "a measured one from the Crystallography Open Database"}, "values": {"net_doping_per_cm3": [1e+18, 1e+19, 1e+20, 1e+21], "seebeck_coefficient_microvolt_per_K": {"300 K": [-529, -332, -152, -44], "600 K": [-626, -428, -237, -86], "900 K": [-688, -490, -296, -123]}, "seebeck_coefficient_with_scattering_by_density_of_states_microvolt_per_K": {"300 K": [-470, -275, -102, 6], "600 K": [-560, -362, -172, -12], "900 K": [-618, -420, -225, -46]}, "seebeck_coefficient_by_axis_microvolt_per_K": {"a": {"300 K": [-529, -333, -153, -41], "600 K": [-624, -427, -235, -78], "900 K": [-683, -484, -289, -113]}, "c": {"300 K": [-528, -331, -151, -49], "600 K": [-629, -431, -241, -100], "900 K": [-699, -501, -307, -140]}}, "conductivity_over_relaxation_time_1e18_per_ohm_m_s": {"300 K": [0.019, 0.19, 1.8, 12], "600 K": [0.016, 0.16, 1.5, 10], "900 K": [0.011, 0.11, 1.1, 7.8]}, "conductivity_over_relaxation_time_by_axis_1e18_per_ohm_m_s": {"a": {"300 K": [0.019, 0.19, 1.8, 12], "600 K": [0.015, 0.15, 1.5, 9.7], "900 K": [0.011, 0.11, 1.0, 7.3]}, "c": {"300 K": [0.02, 0.2, 1.9, 13], "600 K": [0.016, 0.16, 1.5, 11], "900 K": [0.012, 0.12, 1.2, 8.8]}}, "fermi_level_above_the_conduction_band_bottom_eV": {"300 K": [-0.1, -0.03, 0.04, 0.21], "600 K": [-0.25, -0.13, 0.0, 0.18], "900 K": [-0.45, -0.27, -0.08, 0.13]}, "conductivity_mass_in_electron_masses": {"300 K": [1.4, 1.5, 1.5, 2.3], "600 K": [1.8, 1.8, 1.9, 2.8], "900 K": [2.5, 2.5, 2.6, 3.6]}, "seebeck_mass_in_electron_masses": {"300 K": [1.3, 1.3, 1.3, 1.5], "600 K": [1.4, 1.4, 1.4, 1.5], "900 K": [1.5, 1.5, 1.5, 1.6]}, "highest_power_factor_over_relaxation_time_1e10_W_per_m_K2_s": {"300 K": 4.2, "600 K": 9.9, "900 K": 13}, "doping_at_that_power_factor_per_cm3": {"300 K": 1e+20, "600 K": 3e+20, "900 K": 5e+20}, "seebeck_coefficient_at_that_power_factor_microvolt_per_K": {"300 K": -139, "600 K": -158, "900 K": -176}, "gap_of_these_bands_eV": 5.09}, "ground_state": {"method": "r²SCAN", "program": "dft", "energy_above_hull_meV_per_atom": 0, "magnetic_order": "none"}, "notes_on_the_results": {"notes": ["The bands are r²SCAN's, corrected by a fit to HSE06's own levels at 46 k-points. Near the edges the fit misses a point that is left out of it by about 2 meV, on average.", "The bands have a gap of 5.09 eV, against a gap of 3.77 eV in r²SCAN with spin–orbit coupling.", "Within 0.3 eV of their bottom, the conduction bands have minima at the zone-boundary point k = (0, 0, 1) (one valley) and at the zone-boundary point k = (0.5, 0.5, 0) (2 valleys, 0.29 eV higher). Here k is in the reciprocal axes of the conventional cell. Valleys with a barrier of under 15 meV between them count as one.", "The remaining notes are on the crystal's structure and ground state.", "Learned potentials relaxed some other structures of this formula and put them higher, and DFT didn't calculate them, so one may still be lower."]}, "run_times": {"this_property": ["r²SCAN+SOC single point with band energies, 3 runs (12 atoms, 75 k-points): from 9 s (bands at 5 k-points) to 25 s (bands at 56 k-points) on 16 vCPUs (Intel Xeon), summing to 45 s.", "Gaussian-process model of a hybrid's correction to the bands, 3 runs: 1 s each on 4 vCPUs (AMD EPYC), summing to 3 s.", "HSE06+SOC single point with band energies, 2 runs (12 atoms, 16 k-points, light settings): 47 s (bands at 13 k-points) and 1.9 min (bands at 28 k-points) on 16 vCPUs (Intel Xeon).", "BoltzTraP2, band interpolation and Boltzmann transport (12 atoms, 8 bands, 43 irreducible k-points): 4 s on 4 vCPUs (AMD EPYC).", "BoltzTraP2, band interpolation and search for valleys (12 atoms, 8 bands, 43 irreducible k-points): 2 s on 4 vCPUs (AMD EPYC).", "Together these used 56 vCPU-minutes."]}}